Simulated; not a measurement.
{"reaction": "[Mg(H₂O)₆]²⁺ + C₃H₂O₄²⁻ ⇌ [Mg(C₃H₂O₄)(H₂O)₄] + 2 H₂O", "what": "Binding of C₃H₂O₄²⁻, to give Mg(II) with 1 × malonate, at a net charge of 0", "ligand": {"name": "malonate", "as_a_neutral_molecule": "C₃H₄O₄", "SMILES_without_its_movable_protons,_and_with_its_donors_numbered": "[O-:1]C(=[O:2])CC([O-:3])=[O:4]"}, "about": "An equilibrium in water at 25 °C and infinite dilution, of the sort that decides what wet etches, cleans and polishes dissolve and keep in solution. A complex here has one central atom, and is given in its lowest form found, with whatever number of bound waters that has. Ions and ligands are crossed to fill series, so many of these species would really precipitate, polymerise or react further, or form too slowly to be seen, and none of that is considered.", "series": ["Binding of C₃H₂O₄²⁻, to give M(II) with 1 × malonate, at a net charge of 0", "Binding of L, with a charge of −2, to give Mg(II) with 1 × L, at a net charge of 0", "Binding of C₃H₂O₄²⁻, to give Mg(II) with n × malonate, at a net charge of +2 − 2n"], "method": {"solvent": "There are two models of the water, both inside a continuum. The fuller one gives each solute 12 explicit outer waters, beyond any that are bound to its centre. The other has no outer waters. The continuum has no hydrogen bonds, and hydrates small or highly charged ions too weakly, so without outer waters a reaction that neutralises charge is often too favourable by many powers of ten.", "structures": "The learned potential OrbMol-v2, with a cheap continuum and corrections from DFT, searched the number of bound waters, the donors, the protons' places, the shape and the conformation. The lowest forms were then relaxed in B3LYP-D4 by PySCF, in C-PCM water with SMD's radii, with def2-SVP on H to F, def2-TZVP on heavier atoms (less the main groups' f functions), and diffuse functions on N, chalcogens and halogens. They were ranked by their free energy in ωB97M-V, the main method, less 8 kJ/mol for each bound water, which is our estimate of its gain from outer waters. The lowest was given outer waters, as were any close second and any likely form with one or two more bound waters, which may last only among outer ones. The lowest of those was then taken, by that method and the potential's vibrations, or by DFT's own where those were in doubt. It's used in every method. The model with no outer waters uses the form from which that cluster was begun, which needn't be its own lowest. Except under its clusters, a species is described below as it is with no outer waters.", "outer_waters": "The learned potential searched about 250 arrangements of the outer waters on that form, and B3LYP-D4 relaxed the whole of the likeliest cluster in which the solute keeps its protons and ligands. Its vibrations are from one-sided differences of DFT's forces, less the potential's estimate of their anharmonic error. A solute X has the chemical potential of X(H₂O)₁₂, less that of (H₂O)₁₂ at a twelfth of the liquid's concentration. One minimum so stands for the liquid's many arrangements. Bound waters may come off as it relaxes, which leaves more than 12 outer ones, and those further ones are subtracted at water's own chemical potential. The solute's conformation isn't searched again among the waters, so it may keep an inner hydrogen bond that they would really open. A free ligand, or an ion with only water's ligands, usually has the mean of two or three independent searches. Any CCSD(T) value with outer waters is ωB97M-V's, plus what CCSD(T) changes in the reaction without them, in which each proton is for this counted as H₃O⁺ less H₂O. There is none if a species has another form among the waters.", "free_energies": "All methods share the terms for nuclear motion: a rigid rotor with B3LYP-D4's unscaled harmonic vibrations, from differences of its forces, with Grimme's free-rotor entropy for modes under about 100 cm⁻¹. Small imaginary wavenumbers, which waters' nearly free turns often give, count as real. The terms include the spin's multiplicity and the symmetry number, which for a complex and its clusters is that of its donors on the nearest ideal polyhedron, halved if it's chiral and its ligand isn't. A linear complex has the whole molecule's, if that is larger. Other forms, conformers and orbital degeneracy aren't counted. Solutes are at 1 mol/L, and water is the pure liquid.", "energies": "Final energies are single points by PySCF, in the def2-TZVPD basis with density fitting, in SMD's continuum of water at 25 °C, with SMD18's radii for Br and I and at least 2 Å for each metal. Elements past Kr have def2's scalar-relativistic core potentials, and there is no other relativity, no spin–orbit coupling and no counterpoise correction. The second continuum is C-PCM, with 1.2 times the van der Waals radii (1.32 Å for H, and at least 2.4 Å for metals) and no surface tensions. The values in a vacuum are on the same structures. There most ions with two or more negative charges don't bind their last electrons, which only the basis holds in.", "water": "With outer waters, a water molecule's chemical potential is the step from (H₂O)₁₂ to (H₂O)₁₃, by the means of about 16 searches of each. Without them, it's that of one molecule in the continuum, at 55.34 mol/L.", "properties": "Charges, spins and Wiberg's bond orders are of ωB97M-V's orbitals in SMD, in intrinsic atomic orbitals that are built on the free atoms' Hartree–Fock orbitals. The frontier levels are that calculation's too, where the lowest empty one is often a diffuse state, and the dipole is about the centre of mass.", "tests": "Of 464 species that were searched again with twice the starts, 13 came out over 14 kJ/mol lower with outer waters, which is 2.5 powers of ten in a constant, and 13 as much higher. The largest fall was 25 kJ/mol. Of 925 searches of outer waters on ions that had several, 1 ended over 25 kJ/mol above their middle one, or the lower of two. Such a stray is left out, but wouldn't be noticed in a complex with a ligand, which nearly always has only one. In 189 reactions with no outer waters, ωB97M-V/def2-QZVPPD was 2.9 kJ/mol from the main method on average (4.2% of their free energies' mean size). In 189 reactions with no outer waters, ωB97M-V by Psi4 was 0.9 kJ/mol from the main method on average (1.3% of their free energies' mean size).", "runs": "The runs below include those on rival forms, whose warnings needn't apply to the forms that are used."}, "results": [{"model": "with 12 outer waters", "equation": "[Mg(H₂O)₆]²⁺ + C₃H₂O₄²⁻ ⇌ [Mg(C₃H₂O₄)(H₂O)₄] + 2 H₂O", "known_error": "Against 553 binding constants that were measured, or follow from measured constants, ωB97M-V's values with 12 outer waters were 2.5 powers of ten off on average (50% of their mean size), with a mean error of +1.8. The other methods' average misses were: PBE0-D3(BJ) 3.3, r²SCAN-D4 2.9, CCSD(T) 2.5 (on 131). Between like-charged cases that differ only in the ion or the ligand, the 2741 changes were off by 67% of their measured mean size, and 92% of the 1754 of a power of ten or more had the right sign. Within one oxidation state, the 2708 changes were off by 67% of their measured mean size, and 92% of the 1736 of a power of ten or more had the right sign. The check of ωB97M-V, whose marks were 2 powers of ten, 50% and 85%, was missed. For the 172 with a ligand that we class, like this one, as binding by two donors, the mean error was +2.3, with a standard deviation of 1.8. For the 77 with this case's charges, the mean error was +2.1, with a standard deviation of 2.1. For the 8 with this ion, the mean error was +4.2, with a standard deviation of 4.9. For the 6 with this ligand, the mean error was +1.2, with a standard deviation of 2.1.", "scatter": "Independent searches of one solute's outer waters scatter by about 6 kJ/mol, which here is a standard deviation of about 1.3 in the value.", "log₁₀ K of binding": {"ωB97M-V": 3.7, "PBE0-D3(BJ)": 4.5, "r²SCAN-D4": 3.4}, "agreement": "The 3 methods agree in sign, and span 1.1, or 30% of ωB97M-V's value. They share the structures and the model of the water, whose errors aren't in that spread."}, {"model": "with no outer waters", "equation": "[Mg(H₂O)₆]²⁺ + C₃H₂O₄²⁻ ⇌ [Mg(C₃H₂O₄)(H₂O)₄] + 2 H₂O", "known_error": "Against 553 binding constants that were measured, or follow from measured constants, ωB97M-V's values with no outer waters were 9.3 powers of ten off on average (185% of their mean size), with a mean error of +9.3. The other methods' average misses were: PBE0-D3(BJ) 10.0, r²SCAN-D4 10.1, LC-ωPBE-D3(BJ) 10.4, CCSD(T) 9.1 (on 188). Between like-charged cases that differ only in the ion or the ligand, the 2741 changes were off by 121% of their measured mean size, and 93% of the 1754 of a power of ten or more had the right sign. Within one oxidation state, the 2708 changes were off by 120% of their measured mean size, and 93% of the 1736 of a power of ten or more had the right sign. The check of ωB97M-V, whose marks were 2 powers of ten, 50% and 85%, was missed. For the 172 with a ligand that we class, like this one, as binding by two donors, the mean error was +9.8, with a standard deviation of 4.6. For the 77 with this case's charges, the mean error was +10.2, with a standard deviation of 3.4. For the 8 with this ion, the mean error was +10.5, with a standard deviation of 6.7. For the 6 with this ligand, the mean error was +11.8, with a standard deviation of 3.9.", "log₁₀ K of binding": {"ωB97M-V": 11.5, "PBE0-D3(BJ)": 11.6, "r²SCAN-D4": 11.4, "LC-ωPBE-D3(BJ)": 11.8}, "agreement": "The 4 methods agree in sign, and span 0.4, or 3% of ωB97M-V's value. They share the structures and the model of the water, whose errors aren't in that spread.", "in_another_continuum": {"ωB97M-V in C-PCM": 17.7}}], "free_energy's_parts_kJ_per_mol": {"ωB97M-V energy in a vacuum": -1464.8, "ωB97M-V SMD solvation": 1401.9, "B3LYP-D4 nuclear motion, with spin and symmetry": -2.6, "total with no outer waters": -65.5, "ωB97M-V change to the model with outer waters": 44.2, "total with 12 outer waters": -21.3}, "species": [{"species": "[Mg(H₂O)₆]²⁺", "spin": "singlet", "coordination_number": 6, "shape": "octahedral", "bonds_to_the_centre": [{"donor": "H₂O", "B3LYP-D4_lengths_Å": [2.085, 2.085, 2.086, 2.086, 2.086, 2.086], "ωB97M-V_bond_orders": [0.09, 0.09, 0.09, 0.09, 0.09, 0.09]}], "ωB97M-V_charges_e": {"Mg": 1.67, "H₂O, on average": 0.06}, "most_positive_proton": {"on": "O", "ωB97M-V_charge_e": 0.436, "B3LYP-D4_bond_length_Å": 0.97}, "ωB97M-V_levels_eV": {"highest filled": -12.231, "lowest empty": 0.372}, "ωB97M-V_dipole_D": 0.16, "ωB97M-V_SMD_solvation_energy_kJ_per_mol": -878.1, "B3LYP-D4_zero_point_energy_kJ_per_mol": 380.1, "B3LYP-D4_symmetric_stretch_of_the_bonds_to_the_centre_cm⁻¹": 332, "symmetry_number": 24, "searched": {"relaxations by the learned potential": 264, "constitutions ranked by DFT": 9, "forms that DFT began to relax": 6}, "other_forms": [{"form": "[Mg(H₂O)₅]²⁺", "spin": "singlet", "shape": "trigonal bipyramidal", "donors": {"H₂O": 5}, "free_energy_above_it_with_no_outer_waters_kJ_per_mol": {"ωB97M-V": 18.7, "PBE0-D3(BJ)": 16.6, "r²SCAN-D4": 20.1, "LC-ωPBE-D3(BJ)": 15.7}}], "its_clusters_with_outer_waters": [{"hydrogen_bonds_given_to_the_outer_waters": 10, "hydrogen_bonds_taken_from_them": 3, "ωB97M-V_charge_on_them_e": 0.54, "B3LYP-D4_bonds_to_the_centre_Å": {"H₂O": [2.044, 2.091, 2.097, 2.108, 2.116, 2.134]}, "ωB97M-V_chemical_potential_less_that_with_no_outer_waters_kJ_per_mol": -10.9}, {"hydrogen_bonds_given_to_the_outer_waters": 11, "hydrogen_bonds_taken_from_them": 4, "ωB97M-V_charge_on_them_e": 0.52, "B3LYP-D4_bonds_to_the_centre_Å": {"H₂O": [2.077, 2.101, 2.101, 2.102, 2.118, 2.119]}, "ωB97M-V_chemical_potential_less_that_with_no_outer_waters_kJ_per_mol": -5.4}, {"hydrogen_bonds_given_to_the_outer_waters": 11, "hydrogen_bonds_taken_from_them": 4, "ωB97M-V_charge_on_them_e": 0.55, "B3LYP-D4_bonds_to_the_centre_Å": {"H₂O": [2.08, 2.086, 2.103, 2.107, 2.119, 2.124]}, "ωB97M-V_chemical_potential_less_that_with_no_outer_waters_kJ_per_mol": -5.2}]}, {"species": "C₃H₂O₄²⁻", "spin": "singlet", "ωB97M-V_most_negative_donor's_charge_e": -0.79, "ωB97M-V_levels_eV": {"highest filled": -9.178, "lowest empty": 1.145}, "ωB97M-V_dipole_D": 4.65, "ωB97M-V_SMD_solvation_energy_kJ_per_mol": -908.0, "B3LYP-D4_zero_point_energy_kJ_per_mol": 134.9, "symmetry_number": 1, "searched": {"relaxations by the learned potential": 176, "constitutions ranked by DFT": 1, "forms that DFT began to relax": 2}, "its_clusters_with_outer_waters": [{"hydrogen_bonds_given_to_the_outer_waters": 0, "hydrogen_bonds_taken_from_them": 9, "ωB97M-V_charge_on_them_e": -0.65, "ωB97M-V_chemical_potential_less_that_with_no_outer_waters_kJ_per_mol": -29.5}, {"hydrogen_bonds_given_to_the_outer_waters": 0, "hydrogen_bonds_taken_from_them": 9, "ωB97M-V_charge_on_them_e": -0.65, "ωB97M-V_chemical_potential_less_that_with_no_outer_waters_kJ_per_mol": -34.2}, {"hydrogen_bonds_given_to_the_outer_waters": 0, "hydrogen_bonds_taken_from_them": 9, "ωB97M-V_charge_on_them_e": -0.63, "ωB97M-V_chemical_potential_less_that_with_no_outer_waters_kJ_per_mol": -34.3}]}, {"species": "[Mg(C₃H₂O₄)(H₂O)₄]", "spin": "singlet", "coordination_number": 6, "shape": "octahedral", "opposite_each_other": ["H₂O and H₂O", "H₂O and carboxyl O of C₃H₂O₄", "H₂O and carboxyl O of C₃H₂O₄"], "bonds_to_the_centre": [{"donor": "carboxyl O of C₃H₂O₄", "B3LYP-D4_lengths_Å": [2.018, 2.025], "ωB97M-V_bond_orders": [0.11, 0.11]}, {"donor": "H₂O", "B3LYP-D4_lengths_Å": [2.098, 2.108, 2.118, 2.121], "ωB97M-V_bond_orders": [0.09, 0.09, 0.09, 0.09]}], "ωB97M-V_charges_e": {"Mg": 1.65, "C₃H₂O₄": -1.85, "H₂O, on average": 0.05}, "most_positive_proton": {"on": "O", "ωB97M-V_charge_e": 0.433, "B3LYP-D4_bond_length_Å": 0.97}, "ωB97M-V_levels_eV": {"highest filled": -9.676, "lowest empty": 0.499}, "ωB97M-V_dipole_D": 24.64, "ωB97M-V_SMD_solvation_energy_kJ_per_mol": -322.6, "B3LYP-D4_zero_point_energy_kJ_per_mol": 396.8, "symmetry_number": 2, "searched": {"relaxations by the learned potential": 660, "constitutions ranked by DFT": 81, "forms that DFT began to relax": 11}, "other_forms": [{"form": "[Mg(C₃H₂O₄)(H₂O)₅]", "spin": "singlet", "shape": "octahedral", "donors": {"carboxyl O of C₃H₂O₄": 1, "H₂O": 5}, "free_energy_above_it_with_no_outer_waters_kJ_per_mol": {"ωB97M-V": 22.1, "PBE0-D3(BJ)": 20.9, "r²SCAN-D4": 16.2, "LC-ωPBE-D3(BJ)": 25.7}}, {"form": "[Mg(C₃H₂O₄)(H₂O)₃]", "spin": "singlet", "shape": "trigonal bipyramidal", "donors": {"carboxyl O of C₃H₂O₄": 2, "H₂O": 3}, "free_energy_above_it_with_no_outer_waters_kJ_per_mol": {"ωB97M-V": 9.8, "PBE0-D3(BJ)": 6.7, "r²SCAN-D4": 11.3, "LC-ωPBE-D3(BJ)": 6.4}}], "B3LYP-D4_harmonic_wavenumbers_cm⁻¹": "35 47 51 79 83 106 109 112 126 139 141 147 153 159 187 225 231 254 267 282 303 310 325 376 384 399 406 448 489 495 512 514 564 660 716 819 952 969 974 1163 1286 1364 1405 1445 1575 1578 1579 1580 1590 1609 3050 3153 3763 3766 3766 3768 3836 3840 3840 3843", "B3LYP-D4_atoms_Å": "Mg 0.000 0.000 0.000; O -0.248 -1.511 1.324; C 0.174 -2.713 1.247; O -0.183 -3.625 2.023; C 1.206 -3.045 0.162; C 0.879 -2.564 -1.256; O 0.520 -1.347 -1.409; O 1.009 -3.370 -2.201; H 1.399 -4.123 0.152; H 2.141 -2.535 0.456; O 2.023 0.329 0.536; O 0.199 1.618 -1.337; O -2.016 -0.066 -0.657; O -0.545 1.343 1.517; H 2.702 0.127 -0.127; H 2.283 1.180 0.922; H 0.891 2.283 -1.197; H -0.588 2.111 -1.617; H -2.258 -0.828 -1.207; H -2.716 -0.001 0.013; H -0.965 2.187 1.287; H -1.038 1.005 2.281", "forms_compared_with_outer_waters": {"about": "Each is from its own search, and as DFT left it. Their free energies are by ωB97M-V and the learned potential's vibrations, and are unsure by about 10 kJ/mol. ", "forms": [{"form": "[Mg(C₃H₂O₄)(H₂O)₄]", "spin": "singlet", "shape": "octahedral", "donors": {"carboxyl O of C₃H₂O₄": 2, "H₂O": 4}, "free_energy_kJ_per_mol": 0}, {"form": "[Mg(C₃H₂O₄)(H₂O)₅]", "spin": "singlet", "shape": "octahedral", "donors": {"carboxyl O of C₃H₂O₄": 1, "H₂O": 5}, "free_energy_kJ_per_mol": 13}]}, "its_clusters_with_outer_waters": [{"hydrogen_bonds_given_to_the_outer_waters": 8, "hydrogen_bonds_taken_from_them": 7, "ωB97M-V_charge_on_them_e": 0.06, "B3LYP-D4_bonds_to_the_centre_Å": {"carboxyl O of C₃H₂O₄": [2.036, 2.045], "H₂O": [2.118, 2.122, 2.129, 2.132]}, "ωB97M-V_chemical_potential_less_that_with_no_outer_waters_kJ_per_mol": -13.7}], "the_first_cluster's_B3LYP-D4_atoms_Å": "Mg 0.000 0.000 0.000; O 0.020 -1.073 1.730; C 0.366 -2.286 1.882; O -0.020 -3.005 2.836; C 1.323 -2.908 0.862; C 0.873 -2.814 -0.593; O 0.241 -1.781 -0.975; O 1.161 -3.754 -1.376; H 1.529 -3.952 1.120; H 2.274 -2.351 0.923; O 2.095 0.314 0.023; O -0.057 0.970 -1.898; O -2.120 -0.072 -0.187; O -0.297 1.833 1.028; H 2.431 0.596 -0.859; H 2.354 1.033 0.644; H 0.837 1.212 -2.242; H -0.617 1.772 -1.879; H -2.391 -0.770 -0.829; H -2.610 -0.256 0.657; H -0.792 2.443 0.449; H -0.856 1.759 1.855; O 0.974 -2.710 -3.974; H 0.967 -3.102 -3.069; H 0.262 -2.033 -3.971; O -3.356 -0.428 2.180; H -3.095 -1.201 2.744; H -4.338 -0.362 2.214; O -1.825 1.563 3.191; H -2.470 0.880 2.872; H -2.354 2.353 3.377; O -2.500 -2.473 3.759; H -1.557 -2.627 3.481; H -2.446 -2.161 4.675; O 2.558 1.081 -2.581; H 3.117 1.823 -2.854; H 2.812 0.307 -3.153; O 2.450 -6.043 -0.608; H 2.462 -6.584 -1.411; H 1.984 -5.212 -0.872; O -2.121 2.596 -1.033; H -2.437 1.697 -0.791; H -2.883 3.066 -1.404; O 2.282 2.412 1.821; H 1.324 2.412 1.593; H 2.631 3.240 1.458; O 3.182 -1.129 -3.992; H 3.418 -0.981 -4.920; H 2.386 -1.725 -4.016; O -0.966 -0.656 -3.974; H -0.661 -0.021 -3.285; H -1.107 -0.132 -4.776; O -2.326 -2.127 -2.033; H -2.150 -1.645 -2.867; H -1.418 -2.246 -1.684; O -6.110 -0.180 2.270; H -6.540 -0.453 1.444; H -6.382 0.744 2.390"}], "run_times": ["a search by a learned potential (OrbMol-v2, with a cheap continuum), with single points by B3LYP-D4 in C-PCM water in PySCF, 3 runs (3 to 22 atoms): 18 to 225 s each on 8 vCPUs (AMD EPYC).", "relaxation of the likeliest forms by B3LYP-D4 in C-PCM water, in PySCF, 4 runs (16 to 25 atoms): 117 to 760 s each on 8 vCPUs (AMD EPYC).", "a search by a learned potential (OrbMol-v2, with a cheap continuum), with single points and forces by B3LYP-D4 in C-PCM water in PySCF (22 atoms): 144 s on 8 vCPUs (Intel Xeon).", "relaxation of the likeliest forms by B3LYP-D4 in C-PCM water, in PySCF, 2 runs (3 to 9 atoms): 17 to 71 s each on 4 vCPUs (AMD EPYC).", "vibrations by B3LYP-D4 in C-PCM water, in PySCF, 2 runs (3 to 9 atoms): 5 to 139 s each on 4 vCPUs (AMD EPYC).", "def2-TZVPD single points in PySCF, in four functionals in SMD water, and in ωB97M-V also in C-PCM and a vacuum, 12 runs (3 to 25 atoms): 11 to 859 s each on 4 vCPUs (AMD EPYC, Intel Xeon).", "vibrations by B3LYP-D4 in C-PCM water, in PySCF, 5 runs (16 to 25 atoms): 158 to 868 s each on 16 vCPUs (AMD EPYC, Intel Xeon).", "a search of outer waters by a learned potential (OrbMol-v2, with a cheap continuum), 8 runs (45 to 61 atoms): 868 to 1,400 s each on 32 vCPUs (AMD EPYC, Intel Xeon).", "relaxation with outer waters by B3LYP-D4 in C-PCM water, in PySCF, 8 runs (45 to 61 atoms): 471 to 1,092 s each on 16 vCPUs (AMD EPYC, Intel Xeon).", "vibrations with outer waters by B3LYP-D4 in C-PCM water, in PySCF, 12 runs (45 to 58 atoms): 1,426 to 2,107 s each on 32 vCPUs (AMD EPYC, Intel Xeon).", "def2-TZVPD single points in PySCF, in three functionals in SMD water, 6 runs (45 to 55 atoms): 601 to 1,024 s each on 16 vCPUs (AMD EPYC, Intel Xeon).", "a search by a learned potential (OrbMol-v2, with a cheap continuum), with single points by B3LYP-D4 in C-PCM water in PySCF (25 atoms): 410 s on 16 vCPUs (AMD EPYC).", "a search by a learned potential (OrbMol-v2, with a cheap continuum), with single points and forces by B3LYP-D4 in C-PCM water in PySCF, 2 runs (25 atoms): 489 to 490 s each on 16 vCPUs (AMD EPYC).", "def2-TZVPD single points in PySCF, in three functionals in SMD water, 2 runs (58 to 61 atoms): 793 to 1,092 s each on 32 vCPUs (AMD EPYC, Intel Xeon)."]}